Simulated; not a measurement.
{"formula": "Cs3TiBr6", "space_group": "C2/c", "property": "orbital make-up of the electronic states", "method": {"name": "r²SCAN+U+rVV10 (U = 1.4 eV on Ti), with Löwdin's projections of the states", "program": "our DFT code", "known_error": "In our tests on eleven compounds of Cr to Ni, VASP's U, which acts on other orbitals than our DFT code's, gave the d states 1 to 9 points more of the valence edge, in one made the lowest empty state another band's, and moved the d states' centre up by up to 0.4 eV and the anion's p down by up to 0.6 in the five where those were compared, while another choice of orbitals often changes a share by 10 to 60% of itself."}, "notes": ["Our DFT code projects the states on free atoms' orbitals, made orthogonal by Löwdin's method, and our own script averages over energy, so counts and shares are approximate.", "A shell's centre is the mean energy of the middle 80% of its filled states, over all its element's atoms, and its marks are the means around their 10% and 90% points. Its count includes its share of the bonds, so a formally empty shell has one too.", "Energies are from the valence-band top, and states are counted down to −17 eV. A shell may have gaps between its marks, so its centre is a mean and needn't be a level. Weight in a distant band can pull a mark far out, and the centre too.", "The U lowers the filled states of the shell that it acts on and raises the empty ones, so these figures depend on its size.", "The shares of the highest filled and the lowest empty state are means over any states that are degenerate with them. Those within 0.3 eV can differ, since a flatter band nearby can outweigh that state.", "The rest of the states lies in shells that aren't named, such as most elements' outer s, or in no orbital, as between the atoms. Most metals' empty p shells aren't projected on, so their neighbours' counts and shares take in part of that weight.", "The empty d shell of Cs isn't projected on, so the other atoms' shares take in part of that weight.", "These states are calculated without spin–orbit coupling, which would split Br 4p and Cs 5p.", "The remaining notes are on the crystal's structure and ground state.", "The crystal's structure is within 0.1 Å of space group R-3c.", "In our tests on five chlorides and bromides, the gap in r²SCAN with a U was up to 1.5 eV too narrow.", "r²SCAN+U+rVV10 can choose the wrong magnetic order, or give one to a crystal that really has none.", "A U can give moments to a compound with one d electron that really has none, as it does the metal SrVO₃, and VO₂, whose ions really pair.", "With a U, an order of the d orbitals can distort a crystal far more than it really does."], "caution": "The crystal's structure or ground state is in some doubt; see the notes after the results.", "structure": {"cell": {"a": 13.192, "b": 13.16, "c": 9.356, "beta": 90.21}, "sites": [["Cs", "4e", 0, 0.1085, 0.25], ["Cs", "8f", 0.1802, 0.4288, 0.3909], ["Ti", "4c", 0.25, 0.25, 0], ["Br", "8f", 0.079, 0.3412, 0.0564], ["Br", "8f", 0.1461, 0.0912, 0.9205], ["Br", "8f", 0.239, 0.3196, 0.7365]], "relaxed_in": "r²SCAN+U+rVV10 (U = 1.4 eV on Ti)", "starting_structure": "a calculated one from the Alexandria database"}, "values": {"filled_shells": {"Cs 5p": {"electrons_per_atom": 6.0, "centre_eV": -7.54, "lower_mark_eV": -7.6, "upper_mark_eV": -7.4}, "Ti 3d": {"electrons_per_atom": 2.4, "centre_eV": -2.03, "lower_mark_eV": null, "upper_mark_eV": -0.1}, "Br 4p": {"electrons_per_atom": 5.6, "centre_eV": -2.1, "lower_mark_eV": -3.2, "upper_mark_eV": -1.2}}, "shares_within_0.3_eV_of_the_valence_band_top_percent": {"Ti 3d": 72, "Br 4p": 26, "the rest": 2}, "shares_within_0.3_eV_of_the_conduction_band_bottom_percent": {"Ti 3d": 87, "Br 4p": 11, "the rest": 3}, "shares_of_the_highest_filled_state_percent": {"Ti 3d": 70, "Br 4p": 29, "the rest": 1}, "shares_of_the_lowest_empty_state_percent": {"Ti 3d": 85, "Br 4p": 11, "the rest": 4}, "other_spins_edge_below_the_valence_band_top_eV": 1.02, "other_spins_edge_above_the_conduction_band_bottom_eV": 0.65, "top_and_bottom_have_opposite_spins": false}, "ground_state": {"method": "r²SCAN+U+rVV10", "program": "our DFT code", "energy_above_hull_meV_per_atom": 31, "magnetic_order": "ferromagnetic", "kind_of_order_is_decided_in_this_method": false}, "notes_on_the_results": {"notes": ["Part of Ti 3d lies far down, among the s bands, which pull its lower mark down to −5.0 eV, so that isn't given as a value.", "The highest energy at which Cs 5p holds most of the states is −7.44 eV, and the next band begins 3.40 eV above that.", "The remaining notes are on the crystal's structure and ground state.", "The crystal's relaxation began in space group R-3c with 20 atoms in the primitive cell, and didn't keep that symmetry.", "The magnetic order is undecided, since the lowest states are too close to rank with confidence. The spins lie 8.1 Å or more apart and hardly couple, so they would be paramagnetic at all but the lowest temperatures.", "The electrons with a U may settle in several states, and this is the lowest that a search found in this cell."]}, "run_times": {"this_property": ["Our DFT code, r²SCAN+U+rVV10 single point with density of states (20 atoms, 3×3×3 k-mesh, 6×6×6 k-mesh for the density of states, spin-polarised): 2.4 min on 16 vCPUs (AMD EPYC)."]}}